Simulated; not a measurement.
{"material": "amorphous Zr₀.₆Nb₀.₄O₂.₂ on GaN", "family": "amorphous insulators on GaN and silicon carbide", "design": {"channel": "GaN", "host": "Zr", "guest": "Nb", "share": 0.4, "nitrogen": 0}, "what": "one cell of amorphous Zr₀.₆Nb₀.₄O₂.₂", "formula": "Nb12Zr18O66", "method": "Quenched from the melt with the learned potential PET-MAD, which also gave the vibrations, and relaxed with its cell in r²SCAN (our DFT code). The gap with vibrations is from one snapshot, so its difference from the gap at rest is noisy. A gap is at Γ. It passes over one filled level for every 20 anions, and up to as many empty ones that are spread over fewer than ten atoms. The optical permittivity is from r²SCAN in VASP.", "check_against_measurements": {"summary": "Barriers for holes were compared with 18 photoemission values from three groups, mostly of simple oxides on GaN. A change of insulator within one group's values was 0.63 eV off, against 1.03 eV for predicting no change, but among the metal oxides alone it was hardly better than predicting no change. Barriers for electrons failed the same check (1.6 eV off, no better than no change), and oxynitrides, the interface's own dipole and the other properties are unchecked.", "properties": {"barrier for holes": {"bar": "missed, with an error in a change of 0.63 eV, where 0.5 was allowed and predicting no change gives 1.03", "least_change_taken_as_resolved": "0.65 eV"}}, "failed": {"barrier for electrons": "an error in a change of 1.63 eV, against a bar of 0.50 and 1.60 for predicting no change"}}, "known_limit": "Against 12 measured cases on GaN and SiC, ten of this method's conduction edges were within about 0.8 eV, as often high as low. MgO's was about 3 eV too low, and that of an oxide of Al and Ti 1.5 eV too high. So a change in the barrier for electrons between insulators was no better than predicting none.", "caveats": ["By our own rule, a cell is partly crystallised if its cations' strongest Bragg peak is over half a perfect crystal's. Glassy ones have 0.15 to 0.4 of it, and some lie between.", "The hybrid's gaps of these glasses can miss those of real films by about 2 eV either way. Silica's is 9.9 eV against a measured 8.9 (Afanas'ev and Stesmans, 2000), and MgO's barriers on GaN are 2.3 eV for holes and 0.1 for electrons, against a measured 1.2 and 2.8 (Supardan and colleagues, 2019)."], "quench_ps": 14.7, "partly_crystallised": false, "density_g_cm3": 4.534, "optical_permittivity_zz": 4.168, "gap_ev": {"r2scan": 3.535, "hse06": 4.586, "dielectric_dependent_pbe0": 5.261, "dielectric_dependent_pbe0_with_vibrations": 4.847}, "cations": {"Nb": {"anions_around": 5.917, "median_bond_angstrom": 1.981}, "Zr": {"anions_around": 6.222, "median_bond_angstrom": 2.128}}, "largest_force_left_ev_angstrom": 0.032, "structure_from_learned_potential": {"lattice_angstrom": [[11.222, 0.0, 0.0], [0.0, 11.222, 0.0], [0.0, 0.0, 11.222]], "sites_fractional": [["O", 0.1929, 0.2212, 0.1478], ["Nb", 0.9804, 0.4211, 0.4851], ["O", 0.6528, 0.826, 0.5834], ["O", 0.3567, 0.6471, 0.2476], ["Zr", 0.1945, 0.1804, 0.4619], ["O", 0.8678, 0.6578, 0.1421], ["O", 0.535, 0.8081, 0.797], ["Zr", 0.7358, 0.6509, 0.5111], ["O", 0.8941, 0.1062, 0.7843], ["O", 0.8614, 0.8848, 0.0349], ["O", 0.6784, 0.998, 0.7365], ["O", 0.1651, 0.5214, 0.2252], ["O", 0.7745, 0.3226, 0.7047], ["O", 0.4693, 0.8887, 0.2656], ["Nb", 0.9579, 0.9863, 0.9286], ["Zr", 0.7417, 0.4868, 0.7877], ["O", 0.2553, 0.1702, 0.8165], ["O", 0.0713, 0.4014, 0.6169], ["Zr", 0.6562, 0.0149, 0.5423], ["O", 0.5004, 0.1306, 0.2026], ["O", 0.8881, 0.8841, 0.7919], ["O", 0.4859, 0.3956, 0.236], ["Zr", 0.4502, 0.8645, 0.9537], ["Zr", 0.8467, 0.1398, 0.3503], ["Zr", 0.9849, 0.0232, 0.6347], ["O", 0.3159, 0.4089, 0.7515], ["O", 0.4745, 0.7695, 0.452], ["O", 0.6977, 0.1882, 0.9214], ["O", 0.491, 0.0311, 0.4578], ["O", 0.6065, 0.4813, 0.8955], ["O", 0.3794, 0.4712, 0.0363], ["O", 0.7313, 0.6541, 0.6936], ["Zr", 0.4153, 0.4477, 0.6043], ["Nb", 0.5036, 0.2671, 0.3247], ["O", 0.9381, 0.4709, 0.3048], ["Zr", 0.6898, 0.3358, 0.5369], ["O", 0.7236, 0.7125, 0.924], ["O", 0.8241, 0.4951, 0.5341], ["Zr", 0.6299, 0.9951, 0.2059], ["O", 0.0214, 0.068, 0.3844], ["O", 0.0729, 0.579, 0.4396], ["O", 0.3564, 0.0202, 0.0163], ["O", 0.2542, 0.968, 0.2753], ["O", 0.234, 0.005, 0.4839], ["Zr", 0.079, 0.3448, 0.2096], ["O", 0.2885, 0.29, 0.5695], ["O", 0.5994, 0.4629, 0.6375], ["O", 0.7174, 0.9991, 0.37], ["Zr", 0.5313, 0.7102, 0.2785], ["Nb", 0.998, 0.471, 0.9158], ["Zr", 0.3155, 0.0998, 0.1787], ["O", 0.9151, 0.5653, 0.8116], ["O", 0.3376, 0.2045, 0.342], ["O", 0.8723, 0.2865, 0.4694], ["O", 0.5032, 0.3411, 0.4793], ["Nb", 0.75, 0.7638, 0.0787], ["Zr", 0.823, 0.2679, 0.0673], ["O", 0.9302, 0.1256, 0.0017], ["Nb", 0.2291, 0.6169, 0.3709], ["O", 0.7586, 0.1108, 0.1765], ["Zr", 0.1015, 0.9021, 0.3899], ["Nb", 0.2262, 0.0176, 0.8854], ["O", 0.9285, 0.2432, 0.2265], ["O", 0.8314, 0.0678, 0.5494], ["Zr", 0.2713, 0.5925, 0.0787], ["Nb", 0.3776, 0.9161, 0.4177], ["O", 0.2452, 0.777, 0.4288], ["Nb", 0.9552, 0.6364, 0.287], ["Nb", 0.7382, 0.1614, 0.7702], ["Zr", 0.5601, 0.4698, 0.0637], ["O", 0.978, 0.3956, 0.074], ["O", 0.1118, 0.9681, 0.0062], ["O", 0.6182, 0.6025, 0.396], ["O", 0.0842, 0.3509, 0.8404], ["Nb", 0.195, 0.2998, 0.7209], ["O", 0.0211, 0.8777, 0.5422], ["O", 0.4092, 0.6264, 0.6547], ["Zr", 0.7275, 0.8166, 0.7744], ["O", 0.6712, 0.2389, 0.3727], ["O", 0.6076, 0.9012, 0.0408], ["O", 0.3764, 0.8895, 0.6079], ["O", 0.1209, 0.5708, 0.9791], ["Nb", 0.4783, 0.7716, 0.6343], ["O", 0.8608, 0.7113, 0.3978], ["O", 0.6827, 0.356, 0.118], ["O", 0.8355, 0.389, 0.919], ["O", 0.3639, 0.7368, 0.0211], ["O", 0.6287, 0.1818, 0.6191], ["O", 0.6037, 0.6337, 0.1243], ["O", 0.0772, 0.7536, 0.2739], ["O", 0.0997, 0.1649, 0.6195], ["O", 0.0858, 0.9931, 0.791], ["O", 0.3183, 0.521, 0.4642], ["O", 0.0979, 0.3204, 0.3918], ["O", 0.3164, 0.899, 0.8277], ["O", 0.6874, 0.813, 0.234]]}, "structure_after_r2scan": {"lattice_angstrom": [[10.992, -0.262, 0.218], [-0.262, 11.145, 0.03], [0.218, 0.03, 11.409]], "sites_fractional": [["O", 0.1966, 0.2407, 0.1422], ["Nb", 0.9766, 0.4176, 0.4891], ["O", 0.639, 0.8071, 0.6062], ["O", 0.3518, 0.65, 0.2471], ["Zr", 0.1867, 0.1815, 0.4498], ["O", 0.8574, 0.6646, 0.155], ["O", 0.5385, 0.7788, 0.8169], ["Zr", 0.7002, 0.6243, 0.5367], ["O", 0.9059, 0.108, 0.7938], ["O", 0.8784, 0.8888, 0.0396], ["O", 0.6572, 0.9844, 0.7586], ["O", 0.1543, 0.5333, 0.2225], ["O", 0.7573, 0.3104, 0.7072], ["O", 0.4514, 0.8804, 0.2623], ["Nb", 0.9724, 0.9935, 0.9297], ["Zr", 0.7585, 0.4741, 0.7913], ["O", 0.2747, 0.1668, 0.7903], ["O", 0.0633, 0.3951, 0.6185], ["Zr", 0.6391, 0.0015, 0.5464], ["O", 0.4956, 0.1365, 0.1874], ["O", 0.8939, 0.8879, 0.7931], ["O", 0.4855, 0.399, 0.2389], ["Zr", 0.4682, 0.8748, 0.9586], ["Zr", 0.8486, 0.1439, 0.3483], ["Zr", 0.9822, 0.0069, 0.6439], ["O", 0.321, 0.4143, 0.7282], ["O", 0.4691, 0.7878, 0.4602], ["O", 0.7051, 0.1705, 0.9218], ["O", 0.5158, 0.0503, 0.4021], ["O", 0.6232, 0.4831, 0.9025], ["O", 0.3855, 0.4782, 0.0382], ["O", 0.7534, 0.6454, 0.7059], ["Zr", 0.4116, 0.4595, 0.577], ["Nb", 0.5061, 0.2635, 0.3164], ["O", 0.9214, 0.4638, 0.309], ["Zr", 0.6828, 0.3223, 0.5375], ["O", 0.7279, 0.7233, 0.9381], ["O", 0.8173, 0.4812, 0.5382], ["Zr", 0.6188, 0.9976, 0.2356], ["O", 0.0217, 0.0747, 0.3881], ["O", 0.056, 0.5781, 0.4416], ["O", 0.3684, 0.0267, 0.9923], ["O", 0.2344, 0.9833, 0.2592], ["O", 0.2404, 0.0065, 0.4793], ["Zr", 0.0766, 0.3548, 0.2063], ["O", 0.2794, 0.3036, 0.5492], ["O", 0.5993, 0.4725, 0.6232], ["O", 0.7322, 0.9971, 0.3845], ["Zr", 0.5262, 0.7062, 0.2929], ["Nb", 0.0109, 0.4623, 0.9148], ["Zr", 0.3076, 0.1083, 0.1595], ["O", 0.9318, 0.5595, 0.8167], ["O", 0.3329, 0.2036, 0.3324], ["O", 0.8678, 0.2713, 0.4797], ["O", 0.5013, 0.3324, 0.4756], ["Nb", 0.7488, 0.7756, 0.0892], ["Zr", 0.82, 0.259, 0.0652], ["O", 0.9438, 0.1286, 0.0053], ["Nb", 0.2154, 0.6268, 0.365], ["O", 0.7547, 0.1059, 0.1804], ["Zr", 0.0988, 0.9053, 0.3837], ["Nb", 0.2515, 0.0148, 0.8571], ["O", 0.9295, 0.2404, 0.2194], ["O", 0.8181, 0.042, 0.5896], ["Zr", 0.2765, 0.5992, 0.0785], ["Nb", 0.3857, 0.9258, 0.4167], ["O", 0.2421, 0.7874, 0.4197], ["Nb", 0.9306, 0.6304, 0.2984], ["Nb", 0.7417, 0.1423, 0.7708], ["Zr", 0.5653, 0.4724, 0.0687], ["O", 0.9725, 0.4022, 0.0742], ["O", 0.1361, 0.9926, 0.9912], ["O", 0.5755, 0.5919, 0.4175], ["O", 0.0991, 0.342, 0.8394], ["Nb", 0.1956, 0.2966, 0.7065], ["O", 0.0178, 0.8735, 0.5375], ["O", 0.4071, 0.6462, 0.6453], ["Zr", 0.7324, 0.806, 0.7796], ["O", 0.676, 0.2438, 0.3655], ["O", 0.6131, 0.9034, 0.0594], ["O", 0.4441, 0.9515, 0.5913], ["O", 0.1343, 0.5673, 0.9757], ["Nb", 0.4618, 0.798, 0.6686], ["O", 0.8243, 0.6879, 0.4088], ["O", 0.6822, 0.3516, 0.1151], ["O", 0.8471, 0.371, 0.9106], ["O", 0.3595, 0.7549, 0.0247], ["O", 0.6213, 0.1637, 0.6161], ["O", 0.6025, 0.6364, 0.1364], ["O", 0.061, 0.7524, 0.2861], ["O", 0.1026, 0.158, 0.6177], ["O", 0.1037, 0.9795, 0.7835], ["O", 0.3022, 0.535, 0.4582], ["O", 0.0939, 0.3266, 0.3866], ["O", 0.3487, 0.8899, 0.7986], ["O", 0.6814, 0.8182, 0.2486]]}, "run_times": ["r²SCAN and HSE06 on the channel's crystal in our DFT code (4 atoms): 11 s on 16 vCPUs (Intel Xeon).", "melt, quench and vibrations of the glass with PET-MAD, 6 runs (96 atoms): 1,374 to 2,342 s each on 4 vCPUs (AMD EPYC).", "r²SCAN relaxation of the glass in our DFT code, 6 runs (96 atoms): 196 to 757 s each on 16 vCPUs (Intel Xeon).", "levels of the glass in our DFT code, once with HSE06 and twice with dielectric-dependent PBE0, 6 runs (96 atoms): 239 to 352 s each on 16 vCPUs (AMD EPYC, Intel Xeon).", "melt and quench of the insulator on the channel with PET-MAD, 10 runs (289 atoms): 1,185 to 1,449 s each on 16 vCPUs (AMD EPYC).", "r²SCAN relaxation of the stack in our DFT code, 10 runs (379 atoms): 401 to 1,022 s each on 16 vCPUs (Intel Xeon)."]}